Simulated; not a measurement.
{"formula": "Y2AlF9", "space_group": "P-3m1", "property": "large polarons", "method": {"name": "r²SCAN, by Fröhlich's model and Feynman's solution of it, from the band masses, the Born charges and the vibrations at Γ", "program": "dft", "known_error": "In our tests on six simple semiconductors and halides, the electrons' coupling lay within 20% of the value that follows from measurements in five (listed by Devreese, arXiv:cond-mat/0004497) and was half of it in CuCl (whose measured phonon we took from memory), and holes, edges of d or f bands and compounds of Pb, Bi or Po weren't tested."}, "notes": ["Masses are in electron masses, at the polar phonons' energy from each band edge, and α is the Fröhlich coupling. The model leaves out short-range forces, which can trap a carrier whatever its α.", "The remaining notes are on the crystal's structure and ground state.", "The gap of a halide in r²SCAN is typically 25 to 35% too narrow, by our tests."], "caution": "Some of these results are doubtful; see the notes after them.", "structure": {"cell": {"a": 5.77, "c": 7.152}, "sites": [["Y", "2d", "1/3", "2/3", 0.309], ["Al", "1a", 0, 0, 0], ["F", "3f", 0.5, 0, 0.5], ["F", "6i", 0.1487, 0.8513, 0.1445]], "relaxed_in": "r²SCAN", "starting_structure": "a calculated one, made by putting other elements into a structure from the Materials Project or the Crystallography Open Database and relaxing it with the learned potential PET-OMat"}, "values": {"electron_frohlich_coupling": 4.96, "electron_polaron_binding_meV": 272, "electron_polaron_mass_m_e": 2.5, "hole_frohlich_coupling": 14.6, "hole_polaron_binding_meV": null, "hole_polaron_mass_m_e": null, "mean_longitudinal_polar_phonon_meV": 51}, "ground_state": {"method": "r²SCAN", "program": "dft", "energy_above_hull_meV_per_atom": 73, "magnetic_order": "none"}, "notes_on_the_results": {"notes": ["ε∞ is 1.90 and ε₀ is 5.93, and 1/ε∞ − 1/ε₀, as a mean over directions, is 0.358. The longitudinal polar modes that screen most lie between 31 and 85 meV.", "Electrons, at Γ: the conductivity mass is 0.65, and α uses ⟨√m⟩² = 0.65. Summed over the polar modes, α is 4.96, and with a mean phonon of 51 meV the length √(ħ/2mω) is 10.7 Å. The polaron is bound by 272 meV, and its mass is 2.5.", "Holes, at A: the conductivity mass is 4.9, and α uses ⟨√m⟩² = 5.6, over 3 bands. Summed over the polar modes, α is 14.60, and with a mean phonon of 51 meV the length √(ħ/2mω) is 3.6 Å. The polaron is bound by 1290 meV, and its mass is 4000. The bands' mixing, which is left out, would make the polaron heavier. By direction and band, the masses run from about 2.9 to 36 or more, so one mass stands for them only roughly. The polaron's binding and mass count as no value, since so strongly coupled a carrier may well trap itself and hop, which a large polaron's model doesn't describe.", "The lowest vibration at Γ, at 26 cm⁻¹, is too near zero to tell whether the crystal would distort.", "The remaining notes are on the crystal's structure and ground state.", "The crystal's relaxation began in space group P321 with 12 atoms in the primitive cell, and ended within 0.03 Å of the higher symmetry of space group P-3m1."]}, "run_times": {"this_property": ["r²SCAN DFPT Γ-point phonons, permittivity and Born charges with their ground state (12 atoms, 4×4×4 k-mesh, further k-points of its own for the field's response): 21 s on 16 vCPUs (AMD EPYC).", "r²SCAN single point with band energies, 2 runs (12 atoms, 4×4×4 k-mesh, bands at 56 k-points): 24 to 25 s each on 4 vCPUs (AMD EPYC).", "Together these used 8.9 vCPU-minutes."]}}